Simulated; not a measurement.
{"formula": "CaPdIn2", "space_group": "Cmcm", "property": "Bader charges", "method": {"name": "r²SCAN, with Bader's analysis of the density", "program": "our DFT code", "known_error": "In our tests on over 100 crystals, our DFT code's and VASP's mean charges of an element differed by 0.01 e in the median, and by about 0.3 e at most, in perchlorates, where our DFT code's match a calculation with all the electrons."}, "notes": ["A Bader charge is not an oxidation state: in a salt it's usually smaller, and in an alloy it also counts how the atoms share the space.", "Our own script averages the atoms' charges, and gives any maximum of the density on a bond between two like atoms of a non-metal or metalloid to those atoms.", "Electrons between the atoms, as in an electride, count as an atom's unless the density has a maximum there."], "values": {"mean_charges_e": {"Ca": 1.38, "Pd": -1.15, "In": -0.12}, "mean_basin_volumes_Å3": {"Ca": 14.6, "Pd": 24.6, "In": 25.9}}, "structure": {"cell": {"a": 4.471, "b": 10.431, "c": 7.8}, "sites": [["Ca", "4c", 0, 0.0658, 0.25], ["Pd", "4c", 0, 0.7836, 0.25], ["In", "8f", 0, 0.3547, 0.0531]], "relaxed_in": "r²SCAN", "starting_structure": "a calculated one from the Materials Project"}, "ground_state": {"method": "r²SCAN", "program": "our DFT code", "energy_above_hull_meV_per_atom": 0, "magnetic_order": "none"}, "run_times": {"this_property": ["Our DFT code, r²SCAN single point with Bader charges (8 atoms, 540 k-points): 14 s on 4 vCPUs (AMD EPYC)."]}}